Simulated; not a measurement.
{"material": "amorphous Ta₆₄Mg₃₆ oxide", "nominal_atomic_percent": {"Mg": 12.16, "O": 66.22, "Ta": 21.62}, "how_its_cells_were_made": "The learned potential PET-MAD-S 1.6 cooled 6 melts of about 102 atoms (starting temperature 4000 to 4500 K) at 88 to 99 K/ps, with its pressure corrected to DFT's, to 45% of their starting temperature, and then to 300 K in a few ps. VASP, in r²SCAN+rVV10 without spin, then relaxed each glass's atoms and volume at 0 K. Springs kept the hot anions from pairing. So fast a quench leaves more disorder than a real glass has, and the composition may really crystallise or unmix.", "cell": "Number 4 of 6. One cell's values scatter about the glass's.", "atoms_in_the_cell": {"Mg": 12, "O": 67, "Ta": 22}, "structure": {"method": "A learned potential's quench, last relaxed in r²SCAN+rVV10 by our DFT code.", "cubic_cell_side_angstrom": 10.81, "positions_angstrom": {"Mg": [[3.16, 0.67, 8.28], [10.12, 5.81, 7.25], [6.67, 4.72, 7.7], [5.06, 9.53, 6.82], [1.39, 0.12, 5.65], [0.09, 8.32, 0.99], [9.74, 3.66, 9.37], [4.04, 3.28, 9.08], [8.97, 10.76, 9.75], [7.49, 4.6, 2.23], [10.32, 8.24, 4.58], [1.36, 2.28, 3.37]], "O": [[7.5, 2.66, 2.16], [8.15, 3.27, 8.27], [1.79, 7.26, 8.09], [4.48, 3.61, 0.19], [7.03, 4.35, 4.24], [2.95, 6.95, 5.53], [3.91, 5.27, 8.91], [10.05, 1.65, 9.57], [2.5, 2.5, 8.12], [0.05, 4.0, 7.77], [5.67, 0.74, 3.94], [8.24, 5.22, 6.5], [0.46, 6.39, 1.09], [7.91, 7.82, 8.61], [5.93, 10.69, 8.15], [3.87, 6.85, 0.48], [5.6, 2.95, 7.91], [10.61, 9.16, 2.78], [9.23, 5.13, 3.1], [8.5, 0.69, 3.84], [6.57, 5.43, 9.64], [5.66, 5.09, 1.92], [0.01, 3.56, 0.27], [8.22, 10.59, 1.72], [4.5, 7.86, 7.73], [0.16, 1.35, 6.75], [8.58, 0.06, 7.65], [4.7, 9.26, 10.36], [10.31, 9.17, 8.49], [3.1, 10.7, 1.08], [1.13, 9.05, 5.32], [2.22, 2.31, 0.13], [5.65, 0.87, 1.11], [3.36, 2.07, 2.78], [5.11, 5.41, 6.41], [4.2, 0.66, 6.45], [4.78, 3.06, 5.0], [2.35, 9.93, 7.38], [2.23, 4.7, 6.31], [9.54, 5.74, 9.12], [4.57, 8.93, 4.98], [9.42, 9.84, 5.53], [9.65, 7.55, 6.39], [10.44, 10.44, 0.51], [4.32, 1.23, 9.79], [8.05, 8.21, 3.27], [7.53, 1.64, 6.05], [5.88, 9.18, 2.44], [1.73, 8.55, 10.59], [7.32, 9.62, 10.53], [0.08, 0.71, 4.24], [10.7, 5.29, 5.33], [1.57, 0.1, 9.53], [1.19, 7.09, 3.79], [0.98, 4.26, 3.07], [0.29, 1.53, 1.9], [8.67, 5.13, 0.68], [5.86, 6.71, 4.11], [9.61, 2.82, 5.06], [2.15, 2.18, 5.21], [6.97, 8.86, 6.03], [9.05, 7.86, 0.48], [7.33, 1.24, 9.79], [3.49, 5.09, 3.76], [6.6, 7.13, 0.64], [2.84, 10.59, 4.25], [3.0, 8.4, 2.55]], "Ta": [[10.52, 4.86, 1.58], [6.97, 1.03, 2.59], [3.77, 1.7, 0.98], [1.32, 9.06, 8.67], [2.67, 8.58, 4.42], [3.35, 8.74, 0.74], [1.31, 3.02, 6.87], [7.46, 8.61, 1.39], [0.6, 1.28, 10.73], [9.3, 0.92, 5.76], [5.85, 10.79, 10.01], [8.62, 8.87, 7.17], [10.02, 0.08, 2.61], [5.1, 5.45, 0.23], [7.08, 1.83, 7.91], [5.17, 4.85, 4.62], [4.01, 1.32, 4.75], [1.73, 5.47, 4.5], [6.3, 8.43, 4.22], [8.2, 6.5, 10.1], [8.9, 4.5, 4.92], [3.48, 6.42, 7.46]]}}, "density": {"method": "The volume that VASP's r²SCAN+rVV10 gave after the learned potential's quench.", "known_error": "It was 4% from the measured density (root mean square) in 45 oxide glasses and dense films.", "g_per_cm3": 7.02}, "thermal_conductivity": {"method": "Calculated by the harmonic theory of Allen and Feldman, in r²SCAN+rVV10 without spin, by our plane-wave PAW DFT code. That relaxed the cell's atoms again at its volume, to 0.003 eV/Å, and found its force constants by perturbation theory, at 500 eV and Γ. They were interpolated to 4×4×4 wavevectors, with the long-ranged forces of the Born charges. A mode's diffusivity sums its couplings to the others by the heat flux, and we gave that sum's delta function a Gaussian's standard deviation of 1.1 meV, which is four spacings of the lower half of the modes. The modes have Bose–Einstein statistics, and the structure is frozen at every temperature. Anharmonicity, the long free paths of sound waves, any electrons' heat and a film's interfaces are left out.", "known_error": "It usually reads low, and it failed its check on films. For about 55 bulk oxide glasses at room temperature, it gave a median 0.8 of the measured value, and 0.65 to 1.1 for eight in ten. About a quarter of those were measured as diffusivities, which we multiplied by our own heat capacities. For 19 oxide and nitride films the median was 0.8 too, but that range was 0.5 to 1.6, and it predicted the changes between one laboratory's films no better than assuming none. In–Zn and In–Ga–Zn oxides read 0.45 to 0.75, and no oxide of Hf or Zr could be checked. Other temperatures are nearly unchecked, and the cold values can be much lower still, as Si₃N₄'s was at 100 K.", "cautions": ["Some of these results are doubtful; see the notes after them."], "at_300_k_w_per_m_k": 0.849, "along_x_y_and_z_at_300_k_w_per_m_k": [0.818, 0.921, 0.807], "by_temperature_w_per_m_k": {"100 K": 0.413, "150 K": 0.578, "200 K": 0.698, "250 K": 0.786, "300 K": 0.849, "400 K": 0.93, "500 K": 0.976, "600 K": 1.0}, "notes_on_the_results": {"cautions": ["In this cell, some interpolated modes away from Γ are imaginary, and are left out."]}}, "dielectric_response": {"method": "Perturbation theory in r²SCAN+rVV10 by our DFT code, on a shifted 2×2×2 mesh, with the ions' part from the harmonic modes at Γ. One soft mode can dominate that part in a cell.", "known_error": "These weren't themselves checked against measurements. In 356 oxide cells both constants were a median 2% above those of a method in VASP, whose static constant erred by about 25% against measured oxides. That one was 1.6 to 1.8 times too high for five of nine films with much La or Zr, and only 0.4 to 0.6 of the four highest measured constants, those of Nb₂O₅, SrTa₂O₆, LaLuO₃ and a bismuth borate.", "electronic_dielectric_constant": 4.04, "static_dielectric_constant": 25.0, "mean_born_charges_e": {"Mg": 2.3, "O": -2.32, "Ta": 5.8}}, "run_times": ["r²SCAN+rVV10 relaxation, perturbation theory with a field and Allen–Feldman sums in our DFT code (101 atoms): 527 s on 16 vCPUs (AMD EPYC)."]}